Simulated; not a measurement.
{"formula": "Nb2Cr3Mn", "space_group": "R-3m", "property": "electric field gradients and quadrupole couplings", "method": {"name": "r²SCAN", "program": "dft", "known_error": "In our tests on 74 crystals, none a known magnet or with a U, 83 quadrupole couplings lay typically 10% from the measured ones, but small ones can be far off, and in four salts with nearly degenerate d orbitals Fe's Mössbauer splittings were mostly 1.6 to 3 times too large."}, "notes": ["The gradients are for atoms at rest. Vzz is the tensor's principal value of largest size. A coupling is the size of eQVzz/h, for the isotope's tabulated quadrupole moment Q (Stone, IAEA, INDC(NDS)-0833, 2021).", "The remaining notes are on the crystal's structure and ground state.", "r²SCAN puts the magnetic metals Cr, Fe and Co too low in energy beside many of their compounds, so one that has been made can seem unstable, most of all where that element is among its competing phases.", "r²SCAN can give a metal moments that are too large, or that the real one lacks, and can choose the wrong order."], "caution": "Some of these results are doubtful; see the notes after them.", "structure": {"cell": {"a": 4.854, "c": 12.411}, "sites": [["Nb", "6c", 0, 0, 0.3765], ["Cr", "9d", 0.5, 0, 0.5], ["Mn", "3a", 0, 0, 0]], "relaxed_in": "r²SCAN", "starting_structure": "a calculated one from the Alexandria database"}, "values": {"sites": {"Nb": {"Vzz_1e21_V_per_m2": -0.75, "asymmetry": 0.04, "Vzz_axis": "at 26° to its shortest bond (to Cr)", "isotope": "93Nb", "quadrupole_coupling_size_MHz": 5.83, "highest_NQR_line_MHz": 0.971}, "Cr": {"Vzz_1e21_V_per_m2": -1.78, "asymmetry": 0.89, "isotope": "53Cr", "quadrupole_coupling_size_MHz": 6.47, "highest_NQR_line_MHz": 3.64}, "Mn": {"Vzz_1e21_V_per_m2": -3.24, "asymmetry": 0.14, "isotope": "55Mn", "quadrupole_coupling_size_MHz": 25.8, "highest_NQR_line_MHz": 7.72}}}, "ground_state": {"method": "r²SCAN", "program": "dft", "energy_above_hull_meV_per_atom": 133, "magnetic_order": "ferrimagnetic", "kind_of_order_is_decided_in_this_method": false}, "notes_on_the_results": {"notes": ["By Löwdin's projections, Nb's d orbitals hold 4.29 electrons, and dxy + dx²−y² − (dxz + dyz)/2 − dz² is −0.02, with z along the axis of Vzz. These counts move charge from anions to cations, so they compare only between sites with like neighbours, and to about 0.03 electron. A positive imbalance makes Vzz more positive, but uneven p orbitals, which aren't counted, often outweigh it.", "At Cr and Mn, a coarser mesh of k-points may change the gradient by up to a quarter, or by 0.04 × 10²¹ V/m² where it is small.", "The gradients are those of the magnetic state, whose order, uneven filling of the orbitals or slight distortion can give a site a gradient or an asymmetry that the structure's symmetry forbids. Where it makes a site's atoms differ, the largest is given. Vzz runs from −1.78 to +1.11 at Cr. An NQR line leaves out the hyperfine field of that order, which would split it.", "Where the asymmetry is near 1, Vzz's sign and axis say little.", "The remaining notes are on the crystal's structure and ground state.", "The magnetic order is undecided, since the lowest states are too close to rank with confidence.", "In its magnetic order, a distortion strains the crystal by up to 2.9%, which is averaged out in the structure that is given."]}, "run_times": {"this_property": ["r²SCAN single point with electric field gradients, 2 runs (6 atoms, spin-polarised): 83 s (13×13×13 k-mesh) and 2.9 min (4,624 k-points) on 16 vCPUs (AMD EPYC).", "r²SCAN single point (6 atoms, 10×10×10 k-mesh, spin-polarised): 41 s on 16 vCPUs (AMD EPYC).", "Together these used 80 vCPU-minutes."]}}